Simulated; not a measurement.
{"formula": "Ag3RhF7", "space_group": "Cm", "property": "Bader charges", "method": {"name": "r²SCAN, with Bader's analysis of the density", "program": "our DFT code", "known_error": "In our tests on over 100 crystals, our DFT code's and VASP's mean charges of an element differed by 0.01 e in the median, and by about 0.3 e at most, in perchlorates, where our DFT code's match a calculation with all the electrons."}, "notes": ["Sites are numbered by element in the order of the structure's list, and are given only where an element's atoms differ by 0.05 e or more.", "A Bader charge is not an oxidation state: in a salt it's usually smaller, and in an alloy it also counts how the atoms share the space.", "Our own script averages the atoms' charges, and gives any maximum of the density on a bond between two like atoms of a non-metal or metalloid to those atoms.", "Electrons between the atoms, as in an electride, count as an atom's unless the density has a maximum there.", "The remaining notes are on the crystal's structure and ground state.", "Without a U, r²SCAN can turn an insulating oxide or halide with moments into a metal.", "r²SCAN can give a metal moments that are too large, or that the real one lacks, and can choose the wrong order."], "values": {"mean_charges_e": {"Ag": 0.91, "Rh": 1.78, "F": -0.65}, "charges_of_unlike_sites_e": {"Ag1": 0.82, "Ag2": 0.96}, "mean_basin_volumes_Å3": {"Ag": 18.0, "Rh": 11.4, "F": 12.6}}, "structure": {"cell": {"a": 8.089, "b": 7.435, "c": 6.03, "beta": 122.2}, "sites": [["Ag", "2a", 0, 0, 0], ["Ag", "4b", 0.0023, 0.2464, 0.4358], ["Rh", "2a", 0.5024, 0, 0.9455], ["F", "2a", 0.0114, 0, 0.6286], ["F", "2a", 0.3769, 0, 0.15], ["F", "2a", 0.6449, 0, 0.7664], ["F", "4b", 0.1605, 0.3022, 0.1797], ["F", "4b", 0.3457, 0.1937, 0.711]], "relaxed_in": "r²SCAN", "starting_structure": "a calculated one from the Alexandria database"}, "ground_state": {"method": "r²SCAN", "program": "our DFT code", "energy_above_hull_meV_per_atom": 21, "magnetic_order": "ferromagnetic"}, "notes_on_the_results": {"notes": ["The remaining notes are on the crystal's structure and ground state.", "The ground state's Fermi level lies about 0.2 eV below a gap of about 1.6 eV, with 1 hole between them for every 11 atoms."]}, "run_times": {"this_property": ["Our DFT code, r²SCAN single point with Bader charges (11 atoms, 600 k-points, spin-polarised): 81 s on 16 vCPUs (AMD EPYC)."]}}